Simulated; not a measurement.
{"formula": "Sc8Fe2Al", "space_group": "C2/m", "property": "Bader charges", "method": {"name": "r²SCAN, with Bader's analysis of the density", "program": "our DFT code", "known_error": "In our tests on over 100 crystals, our DFT code's and VASP's mean charges of an element differed by 0.01 e in the median, and by about 0.3 e at most, in perchlorates, where our DFT code's match a calculation with all the electrons."}, "notes": ["A Bader charge is not an oxidation state: in a salt it's usually smaller, and in an alloy it also counts how the atoms share the space.", "Our own script averages the atoms' charges, and gives any maximum of the density on a bond between two like atoms of a non-metal or metalloid to those atoms.", "Electrons between the atoms, as in an electride, count as an atom's unless the density has a maximum there.", "The remaining notes are on the crystal's structure and ground state.", "r²SCAN puts the magnetic metals Cr, Fe and Co too low in energy beside many of their compounds, so one that has been made can seem unstable, most of all where that element is among its competing phases.", "r²SCAN can give a metal moments that are too large, or that the real one lacks, and can choose the wrong order."], "values": {"mean_charges_e": {"Sc": 1.13, "Fe": -3.2, "Al": -2.62}, "mean_basin_volumes_Å3": {"Sc": 15.3, "Fe": 36.0, "Al": 42.1}}, "structure": {"cell": {"a": 8.212, "b": 12.285, "c": 4.854, "beta": 105.11}, "sites": [["Sc", "4g", 0, 0.2431, 0], ["Sc", "4i", 0.3812, 0, 0.1937], ["Sc", "8j", 0.1963, 0.1334, 0.5837], ["Fe", "4h", 0, 0.3163, 0.5], ["Al", "2a", 0, 0, 0]], "relaxed_in": "r²SCAN", "starting_structure": "a calculated one from the Alexandria database"}, "ground_state": {"method": "r²SCAN", "program": "our DFT code", "energy_above_hull_meV_per_atom": 145, "magnetic_order": "antiferromagnetic"}, "run_times": {"this_property": ["Our DFT code, r²SCAN single point with Bader charges (22 atoms, 192 k-points, spin-polarised): 2.1 min on 16 vCPUs (AMD EPYC)."]}}